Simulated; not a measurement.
{"formula": "Nb5Mo", "space_group": "Cmmm", "property": "plasma frequency and Fermi velocity", "method": {"name": "r²SCAN", "program": "The DFT code and BoltzTraP2 26.3.1", "known_error": "In our tests on 28 metals, its plasma frequencies missed the measured ones by 13% in the median and were mostly too high, most of all in the magnets Fe and FeSn, at 1.7 and 2.6 times the measured."}, "notes": ["BoltzTraP2 interpolated the bands from 822 irreducible k-points. The sums over the Fermi surface are at 300 K, without spin–orbit coupling. The plasma frequency is Drude's, unscreened. All electrons are taken to have one mean free path λ, which isn't calculated. Correlations that make electrons heavier are left out."], "caution": "The crystal's structure or ground state is in some doubt; see the notes after the results.", "values": {"plasma_frequency_eV": 7.05, "rms_fermi_velocity_1e5_m_per_s": 5.27, "resistivity_times_mean_free_path_1e-16_ohm_m2": 5.73, "lowest_plasma_frequency_eV": 6.49, "highest_plasma_frequency_eV": 7.99, "resistivity_times_mean_free_path_along_best_axis_1e-16_ohm_m2": 4.61, "resistivity_times_mean_free_path_along_worst_axis_1e-16_ohm_m2": 6.57}, "structure": {"cell": {"a": 4.602, "b": 14.012, "c": 3.266}, "sites": [["Nb", "2a", 0, 0, 0], ["Nb", "4i", 0, 0.3384, 0], ["Nb", "4j", 0, 0.1678, 0.5], ["Mo", "2c", 0.5, 0, 0.5]], "relaxed_in": "r²SCAN", "starting_structure": "a calculated one from the Alexandria database"}, "ground_state": {"method": "r²SCAN", "program": "dft", "energy_above_hull_meV_per_atom": 13, "magnetic_order": "none"}, "notes_on_the_results": {"notes": ["The plasma frequency is 7.99 eV along c, 6.57 along a and 6.49 along b, with a root mean square of 7.05. On their own k-mesh, these sums have 1.20 states per eV and atom at the Fermi level.", "The resistivity times λ is 4.61 × 10⁻¹⁶ Ω m² along c, 6.50 along a and 6.57 along b, with a harmonic mean of 5.73.", "The remaining notes are on the crystal's structure and ground state.", "Another structure of this formula, one from Alexandria in space group P4/mmm, lies 6 meV per atom below the crystal."]}, "run_times": {"this_property": ["r²SCAN single point with band energies (6 atoms, 384 k-points, bands at 132 k-points): 16 s on 4 vCPUs (AMD EPYC).", "r²SCAN single point with band energies, 4 runs (6 atoms, 384 k-points): from 6 s (bands at 318 k-points) to 13 s (bands at 320 k-points) on 16 vCPUs (AMD EPYC), summing to 39 s.", "BoltzTraP2, band interpolation and Boltzmann transport, 3 runs (6 atoms, 8 bands): from 10 s (132 irreducible k-points) to 16 s (822 irreducible k-points) on 4 vCPUs (AMD EPYC), summing to 38 s.", "Together these used 14 vCPU-minutes."]}}